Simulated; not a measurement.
{"title": "The residual resistivity of RhAl (CsCl type) with Mg on sites of Al, 6.1 for each 100 of all its sites, which is 12% of its Al sites", "composition, at.%": {"Rh": 50.0, "Al": 43.9, "Mg": 6.1}, "the perfect crystal": "RhAl (CsCl type), Pm-3m (221)", "series": ["The residual resistivity of RhAl (CsCl type) with Mg on sites of Al", "The residual resistivity of RhAl (CsCl type) with defects, about 6 for each 100 of all the crystal's sites", "The residual resistivity of aluminides with Mg on sites of Al, about 6 for each 100 of all the crystal's sites"], "method": "The Kubo–Greenwood formula, summed by our own script on the levels and velocities of plane-wave PAW DFT in VASP 6.6.1, in r²SCAN, PBEsol and LDA, all on structures that PBEsol relaxed at 400 eV on 2×2×2 k-points. Each method has one self-consistent run on each cell, on 8 other inequivalent k-points, at 400 eV, with a Gaussian smearing of 0.1 eV and the PBE PAW datasets Mg, Al and Rh. The runs have no spin, and no moments were tried. A periodic cell conducts perfectly by itself, so each one's conductivity, as a mean over directions, was summed with an added scattering rate η of 0.1 to 0.5 eV (a Lorentzian's half width), and fitted to 1/(ρ + aη) + cη. The result is the cells' mean ρ, and the extrapolation is our own. The atoms are at rest, so it leaves out phonons, as well as grain boundaries, surfaces, spin–orbit coupling and localisation beyond the cell.", "structures found by": "Three supercells of different shapes each had 106 Rh and 106 Al sites. In each, 13 random Al atoms were replaced by Mg. Each cell was shaken and relaxed on the learned potential PET-MAD, and PBEsol then relaxed its atoms and its cell. The disorder is frozen in, and wasn't annealed. We didn't calculate whether the crystal would hold so much, or would hold it in this form, so a real film may instead have other defects, clusters or a second phase.", "our tests": "We compared about 680 of our results with about 3 defects for each 100 sites, in PBEsol, with the dilute limit by another method and program, which they needn't match exactly. In hosts with ample carriers, about 530 defects with no spin gave a median of 0.99 times that limit, with four fifths between 0.78 and 1.22 times, and all between 0.3 and 2.5. Another 70 weak scatterers, whose limit is under 5 µΩ·cm, gave 0.8 to 2.3 times, and 34 that were run with spin 0.2 to 1.9. In semimetals and other hosts with few carriers, 46 gave 0.1 to 3.3 times. That leaves out the cases that we call unresolved and ten whose guests lay in another place, and no larger amount was compared. The functionals share these errors, so their spread is no bound on them.", "lab check": "This method narrowly passed its lab check on crystals. r²SCAN (or PBEsol, for three with moments) was off by a factor of 1.32 on average, where our limit for passing is 1.35, against the measured residual resistivities of 21 crystals with 2 to 26% of vacancies or solutes. It gave 0.6 to 1.3 times the measured value, but 3.5 times for one nitride whose perfect crystal is unstable. It put in the right order all ten pairs that differ only in amount, and whose measured values differ by over 20%. None had interstitials or exchanged atoms, and none was of NiAl, TiN, Ru, Mo, Rh or Ir.", "doubts": ["The perfect crystal should give zero, but gives 0.66 µΩ·cm in r²SCAN, 0.73 µΩ·cm in PBEsol and 0.71 µΩ·cm in LDA, as the fit can take low transitions between a crystal's own bands for scattering. This value may be too high by about as much.", "Some of these results are doubtful; see the notes after them."], "the methods' range, as % of their mean": 9, "the first cell": {"vectors, Å": [[-0.003, -11.926, 5.966], [2.98, -5.962, -11.931], [14.912, 2.986, 2.984]], "atoms, Å": [["Mg", 4.47, -7.44, 1.49], ["Mg", 4.47, -4.48, 1.49], ["Mg", 7.45, -13.42, -4.48], ["Mg", 7.46, -7.45, 4.48], ["Mg", 7.45, -4.46, -4.47], ["Mg", 7.44, -13.44, 1.49], ["Mg", 10.44, -10.43, -1.49], ["Mg", 10.44, -10.44, 4.48], ["Mg", 10.44, -1.47, -1.48], ["Mg", 16.39, -13.42, -1.49], ["Mg", 1.49, -10.44, 1.49], ["Mg", 4.46, -13.42, -7.46], ["Mg", 4.47, -7.45, -10.44], ["Al", 4.46, -10.44, -7.46], ["Al", 4.45, -16.41, -4.48], ["Al", 4.48, -13.42, -4.49], ["Al", 4.47, -13.41, -1.5], ["Al", 4.47, -10.43, -4.48], ["Al", 4.47, -10.43, -1.49], ["Al", 4.46, -10.42, 1.49], ["Al", 4.47, -10.44, 4.47], ["Al", 4.47, -7.45, -7.47], ["Al", 4.47, -7.45, -4.48], ["Al", 4.47, -7.45, -1.48], ["Al", 4.47, -7.45, 4.47], ["Al", 4.47, -4.47, -7.46], ["Al", 4.49, -4.47, -4.47], ["Al", 4.47, -4.48, -1.47], ["Al", 7.45, -10.43, -7.47], ["Al", 4.48, -13.42, 1.49], ["Al", 4.47, -1.49, -1.48], ["Al", 4.46, -1.5, 1.49], ["Al", 7.45, -16.38, -4.47], ["Al", 7.45, -13.42, -1.49], ["Al", 7.45, -10.45, -4.47], ["Al", 7.47, -10.44, -1.49], ["Al", 7.45, -10.45, 1.49], ["Al", 7.47, -10.42, 4.48], ["Al", 7.45, -7.44, -7.45], ["Al", 7.45, -7.43, -4.47], ["Al", 7.46, -7.45, -1.5], ["Al", 7.44, -7.45, 1.51], ["Al", 10.41, -13.41, -4.49], ["Al", 7.46, -4.46, -7.44], ["Al", 7.46, -4.47, -1.51], ["Al", 7.44, -4.47, 1.5], ["Al", 7.46, -4.48, 4.48], ["Al", 7.47, -1.49, -1.5], ["Al", 7.45, -1.49, 1.5], ["Al", 10.44, -7.45, -7.45], ["Al", 10.43, -16.39, -4.47], ["Al", 10.43, -13.39, -1.49], ["Al", 10.43, -10.43, -4.46], ["Al", 10.44, -10.43, 1.49], ["Al", 10.43, -7.45, -4.47], ["Al", 10.44, -7.47, -1.49], ["Al", 10.44, -7.45, 1.49], ["Al", 10.42, -7.47, 4.47], ["Al", 13.42, -13.41, -4.47], ["Al", 10.44, -4.47, -7.45], ["Al", 10.42, -4.46, -4.47], ["Al", 10.44, -4.45, -1.48], ["Al", 10.44, -4.46, 1.49], ["Al", 10.43, -4.47, 4.48], ["Al", 10.42, -1.48, -4.45], ["Al", 10.44, -1.48, 1.48], ["Al", 13.41, -7.45, -7.45], ["Al", 10.44, 1.49, 1.48], ["Al", 13.43, -13.41, -1.49], ["Al", 13.41, -10.43, -4.47], ["Al", 13.4, -10.43, -1.49], ["Al", 13.42, -10.43, 1.49], ["Al", 13.4, -10.43, 4.47], ["Al", 13.42, -7.45, -4.47], ["Al", 13.42, -7.45, -1.49], ["Al", 13.43, -7.45, 1.49], ["Al", 13.43, -7.45, 4.47], ["Al", 13.42, -7.45, 7.47], ["Al", 13.42, -4.47, -7.45], ["Al", 13.42, -4.47, -4.47], ["Al", 13.42, -4.47, -1.49], ["Al", 13.42, -4.47, 1.49], ["Al", 13.42, -4.47, 4.47], ["Al", 16.41, -10.43, -4.47], ["Al", 13.43, -1.49, -4.47], ["Al", 13.41, -1.49, -1.49], ["Al", 13.42, -1.49, 1.5], ["Al", 13.42, -1.48, 4.48], ["Al", 13.42, 1.5, 1.5], ["Al", 16.42, -4.45, -7.45], ["Al", 16.4, -10.45, -1.49], ["Al", 16.4, -10.43, 1.49], ["Al", 1.49, -13.41, 1.49], ["Al", 16.4, -7.45, -4.47], ["Al", 16.4, -7.45, -1.49], ["Al", 1.49, -10.44, -1.48], ["Al", 1.49, -10.42, 4.46], ["Al", 16.4, -4.47, -4.47], ["Al", 16.4, -4.47, -1.49], ["Al", 1.48, -7.46, -1.5], ["Al", 1.51, -7.47, 1.51], ["Al", 16.4, -1.48, -4.49], ["Al", 1.49, -4.47, -4.48], ["Al", 1.48, -4.47, -1.5], ["Al", 1.51, -4.46, 1.49], ["Al", 1.49, -1.49, -1.48], ["Rh", 14.87, -2.96, 5.93], ["Rh", 14.91, -8.95, 8.9], ["Rh", 2.97, -14.9, -5.96], ["Rh", 3.0, -14.87, -2.95], ["Rh", 2.94, -11.89, -5.94], ["Rh", 2.97, -11.92, -2.99], ["Rh", 3.0, -11.96, -0.03], ["Rh", 2.99, -11.97, 3.0], ["Rh", 2.94, -8.97, -8.92], ["Rh", 2.98, -8.93, -5.96], ["Rh", 2.98, -8.94, -3.0], ["Rh", 2.98, -8.95, -0.07], ["Rh", 3.0, -8.98, 3.0], ["Rh", 2.98, -5.96, -8.89], ["Rh", 2.98, -5.96, -5.95], ["Rh", 2.97, -5.97, -3.0], ["Rh", 2.92, -5.97, -0.06], ["Rh", 2.94, -5.93, 3.0], ["Rh", 2.97, -2.99, -5.96], ["Rh", 2.96, -3.0, -3.0], ["Rh", 2.98, -2.98, -0.06], ["Rh", 3.01, 0.01, -0.02], ["Rh", 5.95, -14.96, -5.96], ["Rh", 5.94, -14.92, -2.96], ["Rh", 5.95, -11.86, -5.96], ["Rh", 5.93, -11.9, -2.96], ["Rh", 5.93, -11.9, -0.01], ["Rh", 5.93, -11.92, 3.01], ["Rh", 5.96, -8.93, -8.89], ["Rh", 5.96, -8.93, -5.95], ["Rh", 5.95, -8.95, -2.99], ["Rh", 5.99, -8.97, -0.04], ["Rh", 5.97, -9.0, 2.97], ["Rh", 5.96, -9.0, 5.97], ["Rh", 6.0, -5.93, -8.93], ["Rh", 5.94, -5.99, -5.99], ["Rh", 5.93, -6.0, -2.97], ["Rh", 6.03, -5.96, -0.05], ["Rh", 6.0, -5.93, 3.0], ["Rh", 5.9, -2.98, -6.01], ["Rh", 5.9, -2.99, -2.93], ["Rh", 5.99, -2.95, -0.01], ["Rh", 6.0, -2.94, 3.01], ["Rh", 5.96, -0.01, 0.01], ["Rh", 8.97, -14.93, -2.96], ["Rh", 8.95, -11.87, -5.96], ["Rh", 8.94, -11.93, -2.98], ["Rh", 8.94, -11.92, 0.0], ["Rh", 8.91, -11.9, 2.97], ["Rh", 8.94, -8.93, -5.96], ["Rh", 8.92, -8.92, -3.01], ["Rh", 8.93, -8.91, 0.01], ["Rh", 8.96, -8.93, 2.93], ["Rh", 8.95, -8.93, 6.03], ["Rh", 8.95, -5.96, -8.95], ["Rh", 8.97, -5.99, -5.99], ["Rh", 8.98, -5.99, -2.96], ["Rh", 8.97, -5.96, 0.0], ["Rh", 8.99, -5.92, 2.96], ["Rh", 9.0, -2.98, -6.01], ["Rh", 8.98, -3.01, -2.94], ["Rh", 8.93, -3.01, 0.05], ["Rh", 8.96, -2.97, 3.0], ["Rh", 8.89, 0.0, 0.07], ["Rh", 11.92, -14.91, -2.96], ["Rh", 11.96, -11.89, -5.95], ["Rh", 11.95, -11.95, -3.0], ["Rh", 11.95, -11.95, 0.01], ["Rh", 11.99, -11.92, 2.94], ["Rh", 11.92, -8.93, -5.97], ["Rh", 11.95, -8.91, -3.01], ["Rh", 11.96, -8.91, 0.02], ["Rh", 11.96, -8.91, 2.96], ["Rh", 11.95, -8.91, 5.99], ["Rh", 11.93, -5.96, -8.92], ["Rh", 11.93, -5.96, -5.96], ["Rh", 11.94, -5.96, -2.98], ["Rh", 11.93, -5.96, -0.01], ["Rh", 11.93, -5.95, 2.98], ["Rh", 11.92, -5.95, 5.96], ["Rh", 11.93, -2.98, -5.96], ["Rh", 11.97, -3.01, -3.0], ["Rh", 11.96, -3.01, 0.03], ["Rh", 11.92, -2.98, 2.99], ["Rh", 11.99, 0.0, 0.06], ["Rh", 11.92, 0.0, 3.01], ["Rh", 14.87, -14.93, -3.0], ["Rh", 14.88, -11.89, -3.01], ["Rh", 14.89, -11.89, 0.02], ["Rh", 14.92, -11.93, 2.99], ["Rh", 14.89, -8.94, -5.96], ["Rh", 14.9, -8.93, -2.99], ["Rh", 14.92, -8.94, -0.01], ["Rh", 14.89, -8.97, 2.95], ["Rh", 14.89, -8.98, 5.97], ["Rh", 14.9, -5.96, -5.96], ["Rh", 14.91, -5.96, -2.98], ["Rh", 14.91, -5.96, -0.01], ["Rh", 14.88, -5.94, 2.95], ["Rh", 14.85, -5.96, 5.95], ["Rh", 14.88, -3.01, -5.93], ["Rh", 14.92, -2.98, -2.97], ["Rh", 14.92, -2.98, 0.0], ["Rh", 14.89, -2.98, 2.98], ["Rh", 14.92, -0.01, -0.01], ["Rh", 14.88, -0.03, 2.96]]}, "notes_on_the_results": {"doubts": ["In r²SCAN, PBEsol and LDA the cells differ so much that the value is over 15% unsure.", "In r²SCAN, PBEsol and LDA a higher range of η moves the value by over 20%.", "In r²SCAN, PBEsol and LDA the cells have so few levels near the Fermi level that the extrapolation is doubtful."]}, "run_times": ["relaxations with the learned potential PET-MAD, and not DFT, 4 runs (212 atoms): 20 to 36 s each on 4 vCPUs (AMD EPYC).", "PBEsol relaxation, in VASP, 4 runs (212 atoms): 609 to 857 s each on 32 vCPUs (AMD EPYC, Intel Xeon).", "r²SCAN single point with optical matrix elements, in VASP, 6 runs (212 atoms): 1,139 to 2,712 s each on 32 vCPUs (AMD EPYC, Intel Xeon).", "PBEsol single point with optical matrix elements, in VASP, 6 runs (212 atoms): 793 to 2,042 s each on 32 vCPUs (AMD EPYC, Intel Xeon).", "LDA single point with optical matrix elements, in VASP, 6 runs (212 atoms): 850 to 1,495 s each on 32 vCPUs (AMD EPYC, Intel Xeon)."]}